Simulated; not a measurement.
{"formula": "SrZnGe", "space_group": "P6_3/mmc", "property": "Bader charges", "method": {"name": "r²SCAN, with Bader's analysis of the density", "program": "our DFT code", "known_error": "In our tests on over 100 crystals, our DFT code's and VASP's mean charges of an element differed by 0.01 e in the median, and by about 0.3 e at most, in perchlorates, where our DFT code's match a calculation with all the electrons."}, "notes": ["A Bader charge is not an oxidation state: in a salt it's usually smaller, and in an alloy it also counts how the atoms share the space.", "Our own script averages the atoms' charges, and gives any maximum of the density on a bond between two like atoms of a non-metal or metalloid to those atoms.", "Electrons between the atoms, as in an electride, count as an atom's unless the density has a maximum there."], "caution": "The crystal's structure or ground state is in some doubt; see the notes after the results.", "values": {"mean_charges_e": {"Sr": 1.4, "Zn": -0.17, "Ge": -1.22}, "mean_basin_volumes_Å3": {"Sr": 20.3, "Zn": 21.5, "Ge": 31.9}}, "structure": {"cell": {"a": 4.309, "c": 18.337}, "sites": [["Sr", "2a", 0, 0, 0], ["Sr", "2b", 0, 0, 0.25], ["Zn", "4f", "1/3", "2/3", 0.1252], ["Ge", "4f", "1/3", "2/3", 0.6235]], "relaxed_in": "r²SCAN", "starting_structure": "a calculated one from the Alexandria database"}, "ground_state": {"method": "r²SCAN", "program": "our DFT code", "energy_above_hull_meV_per_atom": 15, "magnetic_order": "none"}, "notes_on_the_results": {"notes": ["The remaining notes are on the crystal's structure and ground state.", "The crystal lies 15 meV per atom above another structure of this formula, one built by analogy with a form of SrZnSi, in space group P6_3/mmc too but with its atoms arranged differently."]}, "run_times": {"this_property": ["Our DFT code, r²SCAN single point with Bader charges (12 atoms, 432 k-points): 30 s on 4 vCPUs (AMD EPYC)."]}}